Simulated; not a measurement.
{"step": "cyclo[CH2CH2CHCHCH]* → CpH* + H*", "abbreviations": {"CpH": "cyclopentadiene, C5H6"}, "face": "Al₃Ta(110)", "about": "Part of a network of reactions for the thermal atomic layer deposition of Al3Ta on itself. The slab was cut from the crystal at rev-vdW-DF2's lattice (a = 3.846, c = 8.550 Å), and is 8.1 Å thick, with its lowest 57% of atoms held and Al outermost. In rev-vdW-DF2 it had the lowest surface energy of 23 endings of 9 low-index faces that aren't polar, each in its smallest cell, at chemical potentials midway between those of the film's equilibria with its two neighbouring solids. In rev-vdW-DF2's tests of this slab with Cl, CO and an adatom, a finer k-mesh than the energies' moved an energy of adsorption by up to 0.01 eV (0.7%), a wider cell (where the site was the same) by 0.01 eV (0.6%), and more held layers by 0.04 eV (2.3%), where the percentages are of those energies' mean size.", "method": "Plane-wave PAW DFT in our DFT code. rev-vdW-DF2 made the structures and vibrations, from starts that learned potentials proposed, and r²SCAN+rVV10, optB88-vdW and RPBE are single points on those structures. optB88-vdW is close kin to rev-vdW-DF2, so their agreement shows little, and RPBE has no dispersion, so it binds large fragments too weakly. A star marks what is adsorbed. Each fragment is alone in its cell on a clean face, where a film that grows is crowded and rough. Energies are electronic, with no zero-point energy unless they say so. The slab is Al66Ta18, with its lowest 48 atoms held, in a cell of 1.40 nm² by 25 Å, with a dipole correction. Its k-mesh is 2×2 shifted for structures and 3×3 for energies, which are extrapolated from a Gaussian smearing of 0.2 eV. Each energy had a search for lower electronic states. rev-vdW-DF2's also tested for a magnet, and the other methods have spin only where it found one. Wavenumbers are with the slab held still, so by the reduced mass the stretch of a bond to one of its atoms is too low, by up to about half where that atom is much the lighter. Reactants and products are each at their lowest found, and apart, from runs that aren't among those timed here. Atoms count as bonded within 1.22 times the sum of their covalent radii plus 0.1 Å, and hollows of different stacking aren't told apart.", "search": "The learned potential PET-MAD began 18 scans and 40 guesses with the bonds half made, and refined the lowest, which it also tried at 24 other places. Another learned potential climbed from 32 copies of the lowest tops. DFT tried 2 of the lowest paths, and a lower one may exist. Moves between sites and conformers are taken to be faster than the step. One calculator jumped between all these structures, which is the likely cause of any warning on its trajectory's energy.", "known_errors": ["Against 15 barriers of small molecules on Ru, Rh, Ir and NiAl, derived from measurements (three are those of functionals that match molecular beams, one of them RPBE), the mean absolute error was 0.41 eV (46% of the mean size) in rev-vdW-DF2, 0.50 (55%) in r²SCAN+rVV10, 0.35 (39%) in optB88-vdW and 0.16 (18%) in RPBE. On average rev-vdW-DF2 put the 7 from the gas 0.56 eV (77%) too low, the 5 splittings on the surface 0.29 eV (31%) too low and the 3 recombinations 0.28 eV (22%) too high. In rev-vdW-DF2, 29 differences between them of over 0.2 eV (0.87 on average) were 58% off, and 86% had the right sign. So rev-vdW-DF2 missed our pass mark (0.2 eV and 25%, with differences under 50% off and 85% right in sign). RPBE met it. Trends between faces are barely tested. No measured case had a halogen, a precursor or a large ligand, or was on Mo or a silicide.", "A random 162 steps were searched again on PET-MAD alone, about three times as hard and from another seed. In rev-vdW-DF2 its top was over 0.1 eV lower (about 14% of a typical barrier) in 24, and that much higher in 11. Only 10 of the lower ones were converged saddles that lead to the products, and those were at most 0.5 eV lower.", "As a test of the program alone, VASP made r²SCAN+rVV10 single points on the same structures for 1099 steps of smaller fragments without spin. Its barriers differed from our DFT code's by a mean 0.004 eV (0.6% of their mean size), and by at most 0.03."], "outcome": "The top is a saddle that was converged on DFT's forces, with a negative curvature along its mode. DFT relaxations from its two sides gave the structures before and after it. Those could stop at 0.05 eV/Å, so either may be a shelf and no true minimum.", "top_above_the_reactants_eV": {"rev-vdW-DF2": 1.25, "r²SCAN+rVV10": 1.33, "optB88-vdW": 1.32, "RPBE": 1.42, "range": "0.17 eV, 13% of their mean size (0.08 eV without RPBE)"}, "reaction_energy_eV": {"rev-vdW-DF2": 0.81, "r²SCAN+rVV10": 0.91, "optB88-vdW": 0.78, "RPBE": 0.86, "range": "0.13 eV, 15% of their mean size (0.13 eV without RPBE)", "signs": "agree"}, "rates": {"about": "By transition-state theory, at kT/h over the highest in free energy of the top and the two sides, with no tunnelling, diffusion or count of equivalent paths. Where two fragments meet, a constant is per site, and is to be multiplied by both coverages. The adsorbate's atoms vibrate harmonically on a rigid slab, with imaginary modes and those under 50 cm⁻¹ raised to that, which understates the entropy of what is loosely bound.", "°C": [200, 300, 400], "forward": {"rev-vdW-DF2_zero_point_change_to_the_top_eV": -0.22, "rev-vdW-DF2_prefactor_over_the_top_at_300_°C_per_s": "8.7e+12", "log10_rate_constant_per_s": {"rev-vdW-DF2": [1.9, 3.9, 5.3], "r²SCAN+rVV10": [1.0, 3.1, 4.7], "optB88-vdW": [1.1, 3.2, 4.8], "RPBE": [0.1, 2.4, 4.0], "range": [1.8, 1.5, 1.3], "range_without_RPBE": [0.9, 0.8, 0.6]}}, "backward": {"rev-vdW-DF2_zero_point_change_to_the_top_eV": -0.06, "rev-vdW-DF2_prefactor_over_the_top_at_300_°C_per_s": "1.5e+13", "log10_rate_constant_per_s": {"rev-vdW-DF2": [9.1, 9.8, 10.4], "r²SCAN+rVV10": [9.2, 10.0, 10.5], "optB88-vdW": [8.0, 8.9, 9.6], "RPBE": [7.8, 8.8, 9.5], "range": [1.4, 1.2, 1.0], "range_without_RPBE": [1.2, 1.1, 0.9]}}}, "in_rev-vdW-DF2": {"apart": {"cyclo[CH2CH2CHCHCH]*": "C to 1 Al (×2)", "CpH*": "C to 1 Al (×2)", "H*": "H to 2 Al"}, "along_the_path": {"before": {"eV_against_the_top_on_the_structures_mesh": -1.19, "parting_C5–H6_Å": 1.1, "bonded": "C to 1 Al (×2)"}, "top": {"eV_against_the_top_on_the_structures_mesh": 0.0, "parting_C5–H6_Å": 1.76, "bonded": "H to 1 Ta; C to 1 Al"}, "after": {"eV_against_the_top_on_the_structures_mesh": -0.53, "parting_C5–H6_Å": 3.1, "bonded": "C to 1 Al (×2); H to 2 Al and 1 Ta"}}, "at_the_top": {"bonds_to_the_slab_Å": {"H6–Ta(s)": [1.98], "C11–Al(s)": [2.13]}, "own_bonds_Å": {"C1–C3": 1.41, "C3–C5": 1.41, "C5–C8": 1.5, "C1–C11": 1.45, "C8–C11": 1.53}, "bader_charge_e": -0.91, "bader_charges_e": {"C1": -0.15, "C3": -0.15, "C5": -0.05, "C8": 0.04, "C11": -0.46}, "work_function_eV": {"clean": 4.01, "with_it": 3.74}, "d_band_centre_of_the_bonded_atoms_when_clean_eV": 0.47, "largest_move_of_a_slab_atom_Å": 0.15, "wavenumbers_cm-1": "680i 64 66 87 190 241 260 402 532 641 709 740 762 781 794 855 867 924 930 999 1016 1057 1063 1112 1217 1240 1312 1384 1396 1417 2840 2861 3050 3089 3094 3113", "structure_Å": "C1 0.00 0.00 2.34; H2 -0.19 -1.08 2.33; C3 -0.98 1.00 2.52; H4 -2.05 0.82 2.63; C5 -0.34 2.25 2.48; H6 -0.15 2.34 0.74; H7 -0.85 3.21 2.64; C8 1.13 2.06 2.69; H9 1.75 2.79 2.14; H10 1.38 2.19 3.77; C11 1.31 0.60 2.27; H12 2.16 0.03 2.66; Ta(s) 0.03 2.60 -1.21; Al(s) 1.44 0.46 0.15"}}, "run_times": ["a search for a fragment's poses with the learned potential PET-MAD (96 atoms): 614 s on 16 vCPUs (AMD EPYC).", "a search for a step's saddles with the learned potential PET-MAD (96 atoms): 681 s on 16 vCPUs (AMD EPYC).", "rev-vdW-DF2 search for a saddle and its ends in our DFT code, with the learned potential PET-MAD choosing the steps, 2 runs (96 atoms): 443 to 458 s each on 16 vCPUs (AMD EPYC).", "rev-vdW-DF2 relaxation of a slab in our DFT code (84 atoms): 35 s on 16 vCPUs (AMD EPYC).", "rev-vdW-DF2 single point on a slab in our DFT code, with a search for lower electronic states, 3 runs (84 to 96 atoms): 18 to 350 s each on 16 vCPUs (AMD EPYC, Intel Xeon).", "r²SCAN+rVV10 single point on a slab in our DFT code, with a search for lower electronic states, 2 runs (84 to 96 atoms): 121 to 126 s each on 16 vCPUs (AMD EPYC).", "optB88-vdW single point on a slab in our DFT code, with a search for lower electronic states, 2 runs (84 to 96 atoms): 29 to 51 s each on 16 vCPUs (AMD EPYC).", "RPBE single point on a slab in our DFT code, with a search for lower electronic states, 2 runs (84 to 96 atoms): 28 to 41 s each on 16 vCPUs (AMD EPYC).", "searches for saddles and their ends with a learned potential, and not DFT (96 atoms): 25 s on one shared H100.", "rev-vdW-DF2 force constants of an adsorbate by finite differences in our DFT code, 2 runs (96 atoms): 618 to 712 s each on 16 vCPUs (AMD EPYC)."]}